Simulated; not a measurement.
{"formula": "Cs2HgCl4", "space_group": "Pnma", "property": "the elastic constants, and the bulk, shear and Young's moduli, in a hybrid", "method": {"name": "small strains in a hybrid, starting from the crystal as relaxed in r²SCANh", "program": "dft", "run_in": "r²SCANh", "as_run": ["The DFT code strained the relaxed crystal in r²SCANh. Its stresses are corrected for a coarse k-mesh by runs of r²SCAN."], "by_quantity": ["elastic constant C₁₁, elastic constant C₁₂, elastic constant C₁₃, elastic constant C₃₃, elastic constant C₄₄, elastic constant C₆₆: r²SCANh; from a calculation that gave no moduli"], "in_general": "The crystal is strained slightly along each independent direction, in the hybrid that relaxed it and its own magnetic order. Each cell's atoms are relaxed on a coarse k-mesh, and r²SCAN's change of stress on a fine one corrects for that, except in a magnetic or correlated insulator, or where a strain nearly closes r²SCAN's gap. The moduli are Hill's means at 0 K. The DFT code relaxes the crystal and each strained cell's atoms, and gives the stresses. Our own scripts combine them and fit the constants."}, "notes": ["The DFT code strained the relaxed crystal in r²SCANh. Its stresses are corrected for a coarse k-mesh by runs of r²SCAN."], "caution": "Some of these results are doubtful; see the notes after them.", "values": {"bulk_modulus_in_GPa": null, "shear_modulus_in_GPa": null, "Young's_modulus_in_GPa": null}, "structure": {"cell": {"a": 9.926, "b": 7.551, "c": 13.696}, "sites": [["Cs", "4c", 0.0168, 0.25, 0.1785], ["Cs", "4c", 0.3849, 0.25, 0.9262], ["Hg", "4c", 0.2885, 0.25, 0.5745], ["Cl", "4c", 0.0351, 0.25, 0.9165], ["Cl", "4c", 0.1803, 0.25, 0.4066], ["Cl", "8d", 0.1749, 0.512, 0.651]], "relaxed_in": "r²SCANh", "starting_structure": "a calculated one from the Materials Project"}, "notes_on_the_results": {"notes": ["Elastic constants in GPa (atoms relaxed under strains of about 1%, x along a and y in the plane of a and b): C₁₁ = 32.1, C₁₂ = 7.6, C₁₃ = 6.6, C₂₂ = 17.4, C₂₃ = 5.9, C₃₃ = 11.4, C₄₄ = 0.2, C₅₅ = 4.5, C₆₆ = 1.9.", "Hill's mean would give a bulk modulus of 10.3 GPa and a shear modulus of 2.4 GPa. Those may be far off, and don't count as results, since the strain ε₄ costs too little to tell whether the crystal is mechanically stable."]}, "run_times": {"this_calculation": ["r²SCAN relaxation in a fixed cell for the elastic constants, 7 runs (28 atoms, 24 k-points): from 25 s (5 steps) to 42 s (3 steps) on 16 vCPUs, summing to 3.8 min.", "r²SCANh relaxation in a fixed cell for the elastic constants, 6 runs (28 atoms, 2 k-points): from 16 s (4 steps) to 22 s (5 steps) on 16 vCPUs (AMD EPYC), summing to 2.0 min.", "r²SCAN single point for the elastic constants, 6 runs (28 atoms, 2 k-points): 16 to 17 s each on 4 vCPUs (Intel Xeon), summing to 99 s.", "r²SCAN single point for the elastic constants, 6 runs (28 atoms, 24 k-points): 9 to 18 s each on 16 vCPUs, summing to 71 s.", "Together these used 2.0 vCPU-hours."]}}